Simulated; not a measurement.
{"formula": "CsCmO3", "space_group": "Pm-3m", "property": "optical response and colour of a metal", "method": {"name": "r²SCAN", "program": "dft", "known_error": "In our tests on 21 metals, its reflectance near 633 nm missed the measured one by 4 percentage points in the median, but by 19 to 28 in copper, TiN and AuAl₂, and in an earlier test by 38 in VN."}, "notes": ["The spectrum is that of independent particles, without local fields or spin–orbit coupling. The free electrons' damping isn't calculated, but taken as 0.1 eV. The transitions between bands are smeared by 0.1 eV, and their lifetimes, which would smooth peaks and dips, are left out.", "A reflectance is a flat surface's at normal incidence, and the colour is that of its mirror reflection in daylight. They and ε are means over polarisations. The film is free-standing and has that mean ε, and the sunlight is AM1.5G. The sphere is far smaller than the wavelength, and a value for a range is a mean over photon energy. The dip is the lowest clear local minimum from 390 to 750 nm, and its place is only rough.", "These are the figures of the magnetic order that is given, and can change much with that order. The plasma energy and colour can be far off if the moments are false. Correlation, which makes the electrons of a narrow f band heavier, is left out, so the real plasma energies are probably lower. r²SCAN misplaces the f levels of Cm, so the transitions from or to them are unreliable.", "The lowest plasmon is taken as the first energy at which ε₁ rises through zero with an ε₂ under 2, or under 5 if that zero is sharp. The strongest peak of energy loss can lie far higher.", "The remaining notes are on the crystal's structure and ground state.", "Nearly all the compounds of Cm from which the hull is built are copies of like elements' compounds, so a missing competing phase is likelier than usual.", "A partly filled 5f shell has several states in r²SCAN, and a calculation can end in one that is up to 0.1 eV per atom above the lowest, with another gap and another ranking of the magnetic orders.", "The ground state's moments on curium are the spins alone, without the orbital moments that spin–orbit coupling brings. The real moments on curium, and their order, may be quite different, or they may vanish.", "r²SCAN can give a metal moments that are too large, or that the real one lacks, and can choose the wrong order."], "caution": "The crystal's structure or ground state is in some doubt; see the notes after the results.", "structure": {"cell": {"a": 4.388}, "sites": [["Cs", "1a", 0, 0, 0], ["Cm", "1b", 0.5, 0.5, 0.5], ["O", "3c", 0, 0.5, 0.5]], "relaxed_in": "r²SCAN", "starting_structure": "a guess, made by putting other elements into a known structure and scaling its cell"}, "values": {"unscreened_plasma_energy_of_free_electrons_eV": 2.45, "lowest_plasmon_eV": 2.58, "interband_onset_eV": null, "width_of_clear_window_above_plasmon_eV": 0.0, "reflectance_percent": {"450 nm": 4, "550 nm": 35, "633 nm": 55, "650 nm": 56}, "permittivity_at_633_nm": {"ε1": -3.3, "ε2": 3.4}, "dip_in_reflectance": {"wavelength_nm": 440, "reflectance_percent": 3}, "interband_ε2": {"0.5 eV": 14, "0.75 eV": 3.8, "1 eV": 20, "1.25 eV": 21, "1.5 eV": 8.9, "2 eV": 3.0, "3 eV": 1.4, "5 eV": 1.3}, "plasmonic_quality_−ε1/ε2_at_633_nm": 0.99, "colour_CIELAB": {"L*": 68, "a*": 6, "b*": 55, "C*": 55}, "sunlight_absorbed_by_an_opaque_piece_percent": 54, "daylight_through_a_10_nm_film_percent": 77, "absorption_of_a_small_sphere_in_water_um2_per_um3": {"400 to 700 nm": 35, "700 to 1350 nm": 12}, "mean_interband_ε2_from_800_to_2500_nm": 14}, "ground_state": {"method": "r²SCAN", "program": "dft", "energy_above_hull_meV_per_atom": 101, "magnetic_order": "ferromagnetic"}, "notes_on_the_results": {"notes": ["The mean ε₁ first rises through zero at 0.74 eV, but with an ε₂ of 5.1 that is too damped to count as a plasmon. The lowest zero that is sharp, or has little loss, is the plasmon at 2.58 eV.", "Up to 8 eV, the mean ε₂ of the transitions between bands has local peaks of 31 at 1.1 eV, 3.0 at 3.2 eV and 2.8 at 5.9 eV. It is already over 1 at 0.3 eV, the lowest energy that is looked at, so no onset is given. But it falls under 1 higher up. Counting only energies below 5 eV, it stays there longest from 4.50 eV, and that stretch ends at 4.83 eV. It is over 1 at the plasmon, so no clear window, in which it would stay under 1, opens there.", "Between 0.5 and 5 eV, a small sphere of it in water absorbs with its most prominent peak at 2.05 eV, where its cross-section for each volume is 70 μm² per μm³ and ε is −2.6 + 2.8i. The sphere's plasmon needs ε₁ near −3.5 and a small ε₂.", "The remaining notes are on the crystal's structure and ground state.", "Another structure of this formula, one built by analogy with a form of CsPuO₃, in space group P4/mbm, lies 5 meV per atom below the crystal.", "r²SCAN puts the filled 5f levels of curium too high and the empty ones too low, which can close a gap, and then makes its magnetic order unreliable. Such salts are usually insulators, so the real crystal may well have a gap."]}, "run_times": {"this_property": ["r²SCAN single point with independent-particle optics (5 atoms, 11×11×11 k-mesh, 38 empty bands, k·p interpolation between the k-points, spin-polarised): 13 min on 4 vCPUs (Intel Xeon)."]}}